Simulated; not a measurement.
{"formula": "La2Cu15Al2", "space_group": "R-3m", "property": "plasma frequency and Fermi velocity", "method": {"name": "r²SCAN", "program": "The DFT code and BoltzTraP2 26.3.1", "known_error": "In our tests on 28 metals, its plasma frequencies missed the measured ones by 13% in the median and were mostly too high, most of all in the magnets Fe and FeSn, at 1.7 and 2.6 times the measured."}, "notes": ["BoltzTraP2 interpolated the bands from 4879 irreducible k-points. The sums over the Fermi surface are at 300 K, without spin–orbit coupling. The plasma frequency is Drude's, unscreened. All electrons are taken to have one mean free path λ, which isn't calculated. Correlations that make electrons heavier are left out."], "structure": {"cell": {"a": 8.61, "c": 12.73}, "sites": [["La", "6c", 0, 0, 0.3525], ["Cu", "9d", 0.5, 0, 0.5], ["Cu", "18f", 0.2885, 0, 0], ["Cu", "18h", 0.1629, 0.8371, 0.1796], ["Al", "6c", 0, 0, 0.1021]], "relaxed_in": "r²SCAN", "starting_structure": "a calculated one from the Alexandria database"}, "values": {"plasma_frequency_eV": 3.56, "rms_fermi_velocity_1e5_m_per_s": 3.53, "resistivity_times_mean_free_path_1e-16_ohm_m2": 15.1, "lowest_plasma_frequency_eV": 3.34, "highest_plasma_frequency_eV": 3.96, "resistivity_times_mean_free_path_along_best_axis_1e-16_ohm_m2": 13.0, "resistivity_times_mean_free_path_along_worst_axis_1e-16_ohm_m2": 16.4}, "ground_state": {"method": "r²SCAN", "program": "dft", "energy_above_hull_meV_per_atom": 48, "magnetic_order": "none"}, "notes_on_the_results": {"notes": ["The plasma frequency is 3.34 eV in the ab plane and 3.96 along c, with a root mean square of 3.56. On their own k-mesh, these sums have 0.56 states per eV and atom at the Fermi level.", "The resistivity times λ is 16.4 × 10⁻¹⁶ Ω m² in the ab plane and 13.0 along c, with a harmonic mean of 15.1."]}, "run_times": {"this_property": ["r²SCAN single point with band energies, 25 runs (19 atoms, 175 k-points): from 21 s (bands at 44 k-points) to 1.9 min (bands at 320 k-points) on 16 vCPUs, summing to 29 min.", "BoltzTraP2, band interpolation and Boltzmann transport, 5 runs (19 atoms): from 3 s (10 bands, 44 irreducible k-points) to 22 s (11 bands, 1,794 irreducible k-points) on 4 vCPUs (AMD EPYC), summing to 37 s.", "BoltzTraP2, band interpolation and Boltzmann transport (19 atoms, 11 bands, 4,879 irreducible k-points): 1.8 min on 32 vCPUs (AMD EPYC).", "Together these used 8.8 vCPU-hours."]}}